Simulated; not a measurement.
{"formula": "SrScAg2", "space_group": "P4/mmm", "property": "plasma frequency and Fermi velocity", "method": {"name": "r²SCAN", "program": "The DFT code and BoltzTraP2 26.3.1", "known_error": "In our tests on 28 metals, its plasma frequencies missed the measured ones by 13% in the median and were mostly too high, most of all in the magnets Fe and FeSn, at 1.7 and 2.6 times the measured."}, "notes": ["BoltzTraP2 interpolated the bands from 195 irreducible k-points. The sums over the Fermi surface are at 300 K, without spin–orbit coupling. The plasma frequency is Drude's, unscreened. All electrons are taken to have one mean free path λ, which isn't calculated. Correlations that make electrons heavier are left out."], "structure": {"cell": {"a": 3.599, "c": 7.473}, "sites": [["Sr", "1a", 0, 0, 0], ["Sc", "1b", 0, 0, 0.5], ["Ag", "2h", 0.5, 0.5, 0.3027]], "relaxed_in": "r²SCAN", "starting_structure": "a calculated one from the Alexandria database"}, "values": {"plasma_frequency_eV": 4.51, "rms_fermi_velocity_1e5_m_per_s": 4.52, "resistivity_times_mean_free_path_1e-16_ohm_m2": 11.6, "lowest_plasma_frequency_eV": 3.96, "highest_plasma_frequency_eV": 4.76, "resistivity_times_mean_free_path_along_best_axis_1e-16_ohm_m2": 10.6, "resistivity_times_mean_free_path_along_worst_axis_1e-16_ohm_m2": 14.1}, "ground_state": {"method": "r²SCAN", "program": "dft", "energy_above_hull_meV_per_atom": 70, "magnetic_order": "none"}, "notes_on_the_results": {"notes": ["The plasma frequency is 4.76 eV in the ab plane and 3.96 along c, with a root mean square of 4.51. On their own k-mesh, these sums have 0.92 states per eV and atom at the Fermi level.", "The resistivity times λ is 10.6 × 10⁻¹⁶ Ω m² in the ab plane and 14.1 along c, with a harmonic mean of 11.6."]}, "run_times": {"this_property": ["r²SCAN single point with band energies, 3 runs (4 atoms, 486 k-points): from 12 s (bands at 90 k-points) to 19 s (bands at 320 k-points) on 4 vCPUs (AMD EPYC), summing to 43 s.", "BoltzTraP2, band interpolation and Boltzmann transport, 2 runs (4 atoms, 4 bands): 7 s (195 irreducible k-points) and 8 s (90 irreducible k-points) on 4 vCPUs (Intel Xeon).", "Together these used 3.9 vCPU-minutes."]}}